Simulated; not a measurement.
{"formula": "Y6FeI10", "space_group": "P-1", "property": "orbital make-up of the electronic states", "method": {"name": "r²SCAN+rVV10, with Löwdin's projections of the states", "program": "our DFT code", "known_error": "In our tests on 61 crystals, our DFT code and VASP agreed within 0.05 eV on a centre and 1 point on a share nine times in ten, but another choice of orbitals often changes a share by 10 to 60% of itself, and typically moves a centre by 0.1 eV, or by 0.3 for an early metal's d and 0.7 for a metal's p."}, "notes": ["Our DFT code projects the states on free atoms' orbitals, made orthogonal by Löwdin's method, and our own script averages over energy, so counts and shares are approximate.", "A shell's centre is the mean energy of the middle 80% of its filled states, over all its element's atoms, and its marks are the means around their 10% and 90% points. Its count includes its share of the bonds, so a formally empty shell has one too.", "Energies are from the valence-band top, and states are counted down to −12 eV, or −17 for Y 4d and I 5p. A shell may have gaps between its marks, so its centre is a mean and needn't be a level. Weight in a distant band can pull a mark far out, and the centre too.", "The shares of the highest filled and the lowest empty state are means over any states that are degenerate with them. Those within 0.3 eV can differ, since a flatter band nearby can outweigh that state.", "The rest of the states lies in shells that aren't named, such as most elements' outer s, or in no orbital, as between the atoms. Most metals' empty p shells aren't projected on, so their neighbours' counts and shares take in part of that weight.", "The d shell of Y is wide enough to take in part of the neighbours' states, so its weight in the filled states can be too high.", "These states are calculated without spin–orbit coupling, which would split I 5p.", "The remaining notes are on the crystal's structure and ground state.", "Without a U, the gap in r²SCAN+rVV10 of a compound with moments on an open d shell can be several times too narrow.", "r²SCAN+rVV10 can choose the wrong magnetic order, or give one to a crystal that really has none.", "r²SCAN puts the magnetic metals Cr, Fe and Co too low in energy beside many of their compounds, so this crystal's energy above the hull may be too high."], "structure": {"cell": {"a": 7.591, "b": 9.477, "c": 9.498, "alpha": 107.48, "beta": 97.09, "gamma": 105.15}, "sites": [["Y", "2i", 0.0297, 0.7221, 0.9181], ["Y", "2i", 0.1105, 0.0388, 0.7651], ["Y", "2i", 0.3586, 0.1287, 0.1705], ["Fe", "1a", 0, 0, 0], ["I", "2i", 0.0882, 0.3721, 0.8148], ["I", "2i", 0.2061, 0.7318, 0.642], ["I", "2i", 0.2674, 0.0901, 0.4663], ["I", "2i", 0.3604, 0.4609, 0.2772], ["I", "2i", 0.4531, 0.8097, 0.0947]], "relaxed_in": "r²SCAN+rVV10", "starting_structure": "a guess, made by putting other elements into another crystal's structure, and relaxing or resizing it with learned potentials"}, "values": {"filled_shells": {"Y 4d": {"electrons_per_atom": 2.0, "centre_eV": -2.68, "lower_mark_eV": null, "upper_mark_eV": -0.4}, "Fe 3d": {"electrons_per_atom": 6.9, "centre_eV": -1.36, "lower_mark_eV": -1.8, "upper_mark_eV": -0.8}, "I 5p": {"electrons_per_atom": 5.3, "centre_eV": -3.95, "lower_mark_eV": -5.2, "upper_mark_eV": -2.8}}, "shares_within_0.3_eV_of_the_valence_band_top_percent": {"Y 4d": 74, "I 5p": 7, "the rest": 19}, "shares_within_0.3_eV_of_the_conduction_band_bottom_percent": {"Y 4d": 73, "I 5p": 8, "the rest": 19}, "shares_of_the_highest_filled_state_percent": {"Y 4d": 73, "I 5p": 8, "the rest": 19}, "shares_of_the_lowest_empty_state_percent": {"Y 4d": 73, "I 5p": 6, "the rest": 21}, "other_spins_edge_below_the_valence_band_top_eV": 0.36, "other_spins_edge_above_the_conduction_band_bottom_eV": 0.58, "top_and_bottom_have_opposite_spins": false}, "ground_state": {"method": "r²SCAN+rVV10", "program": "our DFT code", "energy_above_hull_meV_per_atom": 4, "magnetic_order": "ferrimagnetic"}, "notes_on_the_results": {"notes": ["Part of Y 4d lies far down, among the s bands, which pull its lower mark down to −8.2 eV, so that isn't given as a value."]}, "run_times": {"this_property": ["Our DFT code, r²SCAN+rVV10 single point with density of states (17 atoms, 4×4×4 k-mesh, 392-point k-mesh for the density of states, spin-polarised): 9.8 min on 16 vCPUs (Intel Xeon)."]}}